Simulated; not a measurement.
{"formula": "La3Ga2Al9", "space_group": "Immm", "property": "orbital make-up of the electronic states", "method": {"name": "r²SCAN, with Löwdin's projections of the states", "program": "our DFT code", "known_error": "In our tests on 61 crystals, our DFT code and VASP agreed within 0.05 eV on a centre and 1 point on a share nine times in ten, but another choice of orbitals often changes a share by 10 to 60% of itself, and typically moves a centre by 0.1 eV, or by 0.3 for an early metal's d and 0.7 for a metal's p."}, "notes": ["Our DFT code projects the states on free atoms' orbitals, made orthogonal by Löwdin's method, and our own script averages over energy, so counts and shares are approximate.", "A shell's centre is the mean energy of the middle 80% of its filled states, over all its element's atoms, and its marks are the means around their 10% and 90% points. Its count includes its share of the bonds, so a formally empty shell has one too.", "Energies are from the Fermi level, and states are counted down to −12 eV, or −17 for La 5d, Ga 4s, Ga 4p and Al 3p. A shell may have gaps between its marks, so its centre is a mean and needn't be a level. Weight in a distant band can pull a mark far out, and the centre too.", "Densities of states are of both spins, and are converged to about 5%, except beside narrow peaks and in dips. Those at the Fermi level are averaged over about 0.1 eV, so beside a steep edge they take in its tail.", "The rest of the states lies in shells that aren't named, such as most elements' outer s, or in no orbital, as between the atoms. Most metals' empty p shells aren't projected on, so their neighbours' counts and shares take in part of that weight.", "The d shell of La is wide enough to take in part of the neighbours' states, so its weight in the filled states and at the Fermi level can be too high.", "The f shell of La is empty in the free atom, so its count is mixed in from other states, and its weight in the filled states and at the Fermi level depends much on the projection."], "values": {"filled_shells": {"La 5d": {"electrons_per_atom": 2.4, "centre_eV": -2.44, "lower_mark_eV": -6.3, "upper_mark_eV": -0.5}, "La 4f": {"electrons_per_atom": 0.2, "centre_eV": -1.54, "lower_mark_eV": -4.4, "upper_mark_eV": -0.2}, "Ga 4s": {"electrons_per_atom": 1.1, "centre_eV": -6.58, "lower_mark_eV": -9.3, "upper_mark_eV": -1.7}, "Ga 4p": {"electrons_per_atom": 2.1, "centre_eV": -3.57, "lower_mark_eV": -7.3, "upper_mark_eV": -1.1}, "Al 3p": {"electrons_per_atom": 2.0, "centre_eV": -3.24, "lower_mark_eV": -7.3, "upper_mark_eV": -1.0}}, "states_at_the_fermi_level_per_eV_per_atom": 0.27, "mean_states_per_eV_per_atom_in_ranges_from_the_fermi_level": {"−1.5 to 0 eV": 0.37, "−0.3 to 0 eV": 0.3, "0 to 0.3 eV": 0.33, "0 to 1.5 eV": 0.57}, "shares_at_the_fermi_level_percent": {"Al 3p": 39, "La 5d": 26, "La 4f": 8, "Ga 4p": 7, "Ga 4s": 5, "the rest": 15}, "states_at_the_fermi_level_per_eV_per_atom_of_its_element": {"La 5d": 0.32, "La 4f": 0.095, "Ga 4s": 0.089, "Ga 4p": 0.14, "Al 3p": 0.16}}, "structure": {"cell": {"a": 4.481, "b": 10.078, "c": 13.006}, "sites": [["La", "2a", 0, 0, 0], ["La", "4i", 0, 0, 0.3176], ["Ga", "4h", 0, 0.2162, 0.5], ["Al", "2d", 0.5, 0, 0.5], ["Al", "8l", 0, 0.2722, 0.1396], ["Al", "8l", 0, 0.3677, 0.3364]], "relaxed_in": "r²SCAN", "starting_structure": "a calculated one from the Alexandria database"}, "ground_state": {"method": "r²SCAN", "program": "our DFT code", "energy_above_hull_meV_per_atom": 48, "magnetic_order": "none"}, "notes_on_the_results": {"notes": ["Within 1.5 eV of the Fermi level the density of states, per eV and atom and averaged over about 0.1 eV, is highest (0.74) at the upper end of that range. Within 1.5 eV of the Fermi level it is lowest (0.27) at the Fermi level."]}, "run_times": {"this_property": ["Our DFT code, r²SCAN single point with density of states (14 atoms, 9×9×9 k-mesh, 16×16×16 k-mesh for the density of states): 79 s on 16 vCPUs (AMD EPYC)."]}}